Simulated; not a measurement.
{"formula": "LaMgInSe3", "space_group": "Cmcm", "property": "effective masses", "method": {"name": "r²SCAN+rVV10 without spin–orbit coupling or phonons, as the bare bands' conductivity masses, averaged over each edge's carriers at 300 K", "program": "The DFT code and BoltzTraP2 26.3.1", "known_error": "In our tests against HSE06 with spin–orbit coupling, r²SCAN's mean masses were 8% off for the electrons of 12 semiconductors and 13% off for the holes of nine, which were mostly too light."}, "notes": ["A carrier's mass is the harmonic mean over directions.", "The distance to the next band is the least at one k-point, among the states within 0.1 eV of the edge.", "Spin–orbit coupling on its heavy atoms can change the masses markedly.", "Coordinates of k are in the reciprocal axes of the conventional cell.", "The remaining notes are on the crystal's structure and ground state.", "The gap in r²SCAN+rVV10 is typically 20 to 30% too narrow, by our tests."], "values": {"electron_mass_mₑ": 0.72, "electron_masses_by_direction_mₑ": {"along a": 0.39, "along c": 1.0, "along b": 1.5}, "electron_density_of_states_mass_mₑ": 0.88, "effective_density_of_conduction_states_at_300_K_per_cm3": 2.1e+19, "conduction_bottom_at": "zone-boundary point k = (0, 1, 0)", "distance_to_the_next_conduction_band_eV": 0.23, "hole_mass_mₑ": 0.69, "hole_masses_by_direction_mₑ": {"along a": 0.41, "along c": 0.75, "along b": 1.7}, "hole_density_of_states_mass_mₑ": 0.74, "effective_density_of_valence_states_at_300_K_per_cm3": 1.6e+19, "valence_top_at": "Γ", "distance_to_the_next_valence_band_eV": 0.45}, "structure": {"cell": {"a": 4.379, "b": 13.815, "c": 11.713}, "sites": [["La", "4a", 0, 0, 0], ["Mg", "4c", 0, 0.4617, 0.25], ["In", "4c", 0, 0.751, 0.25], ["Se", "4c", 0, 0.0669, 0.25], ["Se", "8f", 0, 0.3632, 0.068]], "relaxed_in": "r²SCAN+rVV10", "starting_structure": "a calculated one from the Open Quantum Materials Database"}, "ground_state": {"method": "r²SCAN+rVV10", "program": "dft", "energy_above_hull_meV_per_atom": 161, "magnetic_order": "none"}, "run_times": {"this_property": ["r²SCAN+rVV10 single point with band energies, 5 runs (12 atoms, 24 k-points): from 9 s (bands at 40 k-points) to 26 s (bands at 320 k-points) on 16 vCPUs (AMD EPYC), summing to 1.7 min.", "r²SCAN+rVV10 single point with band energies (12 atoms, 24 k-points, bands at 9 k-points): 12 s on 4 vCPUs (AMD EPYC).", "BoltzTraP2, band interpolation and Boltzmann transport (12 atoms, 6 bands, 446 irreducible k-points): 17 s on 4 vCPUs (AMD EPYC).", "Together these used 29 vCPU-minutes."]}}